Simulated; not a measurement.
{"reaction": "[Ge(OH)₆]²⁻ + C₆H₆O₂ ⇌ [Ge(C₆H₄O₂)(OH)₄]²⁻ + 2 H₂O", "what": "Exchange of hydroxide, oxide or water for C₆H₆O₂, to give Ge(IV) with 1 × catecholate, at a net charge of −2", "ligand": {"name": "catecholate", "as_a_neutral_molecule": "C₆H₆O₂", "SMILES_without_its_movable_protons,_and_with_its_donors_numbered": "[O-:1]c1ccccc1[O-:2]"}, "about": "An equilibrium in water at 25 °C and infinite dilution, of the sort that decides what wet etches, cleans and polishes dissolve and keep in solution. A complex here has one central atom, and is given in its lowest form found, with whatever number of bound waters that has. Ions and ligands are crossed to fill series, so many of these species would really precipitate, polymerise or react further, or form too slowly to be seen, and none of that is considered.", "series": ["Exchange of hydroxide, oxide or water for C₆H₆O₂, to give M(IV) with 1 × catecholate, at a net charge of −2", "Exchange of hydroxide, oxide or water for L, with a charge of 0, to give Ge(IV) with 1 × L, at a net charge of −2", "Exchange of hydroxide, oxide or water for C₆H₆O₂, to give Ge(IV) with n × catecholate, at a net charge of −2", "Exchange of hydroxide, oxide or water for C₆H₆O₂, to give Ge(IV) with 1 × catecholate, at a net charge of q"], "method": {"solvent": "There are two models of the water, both inside a continuum. The fuller one gives each solute 12 explicit outer waters, beyond any that are bound to its centre. The other has no outer waters. The continuum has no hydrogen bonds, and hydrates small or highly charged ions too weakly, so without outer waters a reaction that neutralises charge is often too favourable by many powers of ten.", "structures": "The learned potential OrbMol-v2, with a cheap continuum and corrections from DFT, searched the number of bound waters, the donors, the protons' places, the shape and the conformation. The lowest forms were then relaxed in B3LYP-D4 by PySCF, in C-PCM water with SMD's radii, with def2-SVP on H to F, def2-TZVP on heavier atoms (less the main groups' f functions), and diffuse functions on N, chalcogens and halogens. They were ranked by their free energy in ωB97M-V, the main method, less 8 kJ/mol for each bound water, which is our estimate of its gain from outer waters. The lowest was given outer waters, as were any close second and any likely form with one or two more bound waters, which may last only among outer ones. The lowest of those was then taken, by that method and the potential's vibrations, or by DFT's own where those were in doubt. It's used in every method. The model with no outer waters uses the form from which that cluster was begun, which needn't be its own lowest. Except under its clusters, a species is described below as it is with no outer waters.", "outer_waters": "The learned potential searched about 250 arrangements of the outer waters on that form, and B3LYP-D4 relaxed the whole of the likeliest cluster in which the solute keeps its protons and ligands. Its vibrations are from one-sided differences of DFT's forces, less the potential's estimate of their anharmonic error. A solute X has the chemical potential of X(H₂O)₁₂, less that of (H₂O)₁₂ at a twelfth of the liquid's concentration. One minimum so stands for the liquid's many arrangements. Bound waters may come off as it relaxes, which leaves more than 12 outer ones, and those further ones are subtracted at water's own chemical potential. The solute's conformation isn't searched again among the waters, so it may keep an inner hydrogen bond that they would really open. A free ligand, or an ion with only water's ligands, usually has the mean of two or three independent searches. Any CCSD(T) value with outer waters is ωB97M-V's, plus what CCSD(T) changes in the reaction without them, in which each proton is for this counted as H₃O⁺ less H₂O. There is none if a species has another form among the waters.", "free_energies": "All methods share the terms for nuclear motion: a rigid rotor with B3LYP-D4's unscaled harmonic vibrations, from differences of its forces, with Grimme's free-rotor entropy for modes under about 100 cm⁻¹. Small imaginary wavenumbers, which waters' nearly free turns often give, count as real. The terms include the spin's multiplicity and the symmetry number, which for a complex and its clusters is that of its donors on the nearest ideal polyhedron, halved if it's chiral and its ligand isn't. A linear complex has the whole molecule's, if that is larger. Other forms, conformers and orbital degeneracy aren't counted. Solutes are at 1 mol/L, and water is the pure liquid.", "energies": "Final energies are single points by PySCF, in the def2-TZVPD basis with density fitting, in SMD's continuum of water at 25 °C, with SMD18's radii for Br and I and at least 2 Å for each metal. Elements past Kr have def2's scalar-relativistic core potentials, and there is no other relativity, no spin–orbit coupling and no counterpoise correction. The second continuum is C-PCM, with 1.2 times the van der Waals radii (1.32 Å for H, and at least 2.4 Å for metals) and no surface tensions. The values in a vacuum are on the same structures. There most ions with two or more negative charges don't bind their last electrons, which only the basis holds in. CCSD(T) is a composite estimate of its basis limit in a vacuum, with ωB97M-V's solvation energy added: Hartree–Fock in quadruple zeta, MP2's correlation extrapolated from triple and quadruple zeta (both by PySCF), and Psi4's DLPNO-CCSD(T) less its local MP2 in triple zeta, with its normal cut-offs, but for a tight one on pairs and looser ones on triples. The bases are jun-cc-pV(n+d)Z for H, B to F and Al to Cl, cc-pwCVnZ for the d block, and aug-cc-pwCVnZ less its highest diffuse shell for the heavier p block, with core potentials from Cu on. The d block's outer cores and the heavier p block's d shells are correlated, and other cores are frozen. On 14 small reactions of ours, the local approximation was 0.014 eV (0.6% of their mean size) from canonical CCSD(T) on average, and at most 0.04 eV (3%), and bound every complex a little too weakly.", "water": "With outer waters, a water molecule's chemical potential is the step from (H₂O)₁₂ to (H₂O)₁₃, by the means of about 16 searches of each. Without them, it's that of one molecule in the continuum, at 55.34 mol/L.", "properties": "Charges, spins and Wiberg's bond orders are of ωB97M-V's orbitals in SMD, in intrinsic atomic orbitals that are built on the free atoms' Hartree–Fock orbitals. The frontier levels are that calculation's too, where the lowest empty one is often a diffuse state, and the dipole is about the centre of mass.", "tests": "Of 464 species that were searched again with twice the starts, 13 came out over 14 kJ/mol lower with outer waters, which is 2.5 powers of ten in a constant, and 13 as much higher. The largest fall was 25 kJ/mol. Of 925 searches of outer waters on ions that had several, 1 ended over 25 kJ/mol above their middle one, or the lower of two. Such a stray is left out, but wouldn't be noticed in a complex with a ligand, which nearly always has only one. In 189 reactions with no outer waters, ωB97M-V/def2-QZVPPD was 2.9 kJ/mol from the main method on average (4.2% of their free energies' mean size). In 189 reactions with no outer waters, ωB97M-V by Psi4 was 0.9 kJ/mol from the main method on average (1.3% of their free energies' mean size).", "runs": "The runs below include those on rival forms, whose warnings needn't apply to the forms that are used."}, "results": [{"model": "with 12 outer waters", "equation": "[Ge(OH)₆]²⁻ + C₆H₆O₂ ⇌ [Ge(C₆H₄O₂)(OH)₄]²⁻ + 2 H₂O", "known_error": "We found too few measured constants of this sort to check it. As a rough guide, this is the check of our binding constants. Against 553 binding constants that were measured, or follow from measured constants, ωB97M-V's values with 12 outer waters were 2.5 powers of ten off on average (50% of their mean size), with a mean error of +1.8.", "scatter": "Independent searches of one solute's outer waters scatter by about 6 kJ/mol, which here is a standard deviation of about 1.3 in the value.", "log₁₀ K of exchange": {"ωB97M-V": 9.9, "PBE0-D3(BJ)": 11.3, "r²SCAN-D4": 10.1, "CCSD(T)": 11.5}, "agreement": "The 4 methods agree in sign, and span 1.6, or 16% of ωB97M-V's value. They share the structures and the model of the water, whose errors aren't in that spread."}, {"model": "with no outer waters", "equation": "[Ge(OH)₆]²⁻ + C₆H₆O₂ ⇌ [Ge(C₆H₄O₂)(OH)₄]²⁻ + 2 H₂O", "known_error": "We found too few measured constants of this sort to check it. As a rough guide, this is the check of our binding constants. Against 553 binding constants that were measured, or follow from measured constants, ωB97M-V's values with no outer waters were 9.3 powers of ten off on average (185% of their mean size), with a mean error of +9.3.", "log₁₀ K of exchange": {"ωB97M-V": 13.1, "PBE0-D3(BJ)": 13.7, "r²SCAN-D4": 13.8, "LC-ωPBE-D3(BJ)": 13.7, "CCSD(T)": 14.7}, "agreement": "The 5 methods agree in sign, and span 1.6, or 12% of ωB97M-V's value. They share the structures and the model of the water, whose errors aren't in that spread.", "in_another_continuum": {"ωB97M-V in C-PCM": 15.5}}], "free_energy's_parts_kJ_per_mol": {"ωB97M-V energy in a vacuum": -145.9, "ωB97M-V SMD solvation": 87.8, "B3LYP-D4 nuclear motion, with spin and symmetry": -16.5, "total with no outer waters": -74.7, "ωB97M-V change to the model with outer waters": 18.3, "total with 12 outer waters": -56.4}, "species": [{"species": "[Ge(OH)₆]²⁻", "spin": "singlet", "coordination_number": 6, "shape": "octahedral", "bonds_to_the_centre": [{"donor": "OH", "B3LYP-D4_lengths_Å": [1.923, 1.923, 1.924, 1.924, 1.924, 1.924], "ωB97M-V_bond_orders": [0.54, 0.54, 0.54, 0.54, 0.54, 0.54]}], "ωB97M-V_charges_e": {"Ge": 1.64, "OH, on average": -0.61}, "most_positive_proton": {"on": "O", "ωB97M-V_charge_e": 0.369, "B3LYP-D4_bond_length_Å": 0.968}, "ωB97M-V_levels_eV": {"highest filled": -9.726, "lowest empty": 0.835}, "ωB97M-V_dipole_D": 0.03, "ωB97M-V_SMD_solvation_energy_kJ_per_mol": -951.3, "CCSD_T1_diagnostic": 0.0153, "B3LYP-D4_zero_point_energy_kJ_per_mol": 206.8, "B3LYP-D4_symmetric_stretch_of_the_bonds_to_the_centre_cm⁻¹": 544, "symmetry_number": 24, "searched": {"relaxations by the learned potential": 264, "constitutions ranked by DFT": 7, "forms that DFT began to relax": 6}, "its_clusters_with_outer_waters": [{"hydrogen_bonds_given_to_the_outer_waters": 4, "hydrogen_bonds_taken_from_them": 10, "ωB97M-V_charge_on_them_e": -0.78, "B3LYP-D4_bonds_to_the_centre_Å": {"OH": [1.905, 1.908, 1.915, 1.922, 1.926, 1.935]}, "ωB97M-V_chemical_potential_less_that_with_no_outer_waters_kJ_per_mol": -42.0}, {"hydrogen_bonds_given_to_the_outer_waters": 4, "hydrogen_bonds_taken_from_them": 10, "ωB97M-V_charge_on_them_e": -0.8, "B3LYP-D4_bonds_to_the_centre_Å": {"OH": [1.906, 1.907, 1.912, 1.922, 1.925, 1.933]}, "ωB97M-V_chemical_potential_less_that_with_no_outer_waters_kJ_per_mol": -44.6}, {"hydrogen_bonds_given_to_the_outer_waters": 2, "hydrogen_bonds_taken_from_them": 10, "ωB97M-V_charge_on_them_e": -0.8, "B3LYP-D4_bonds_to_the_centre_Å": {"OH": [1.903, 1.911, 1.911, 1.919, 1.929, 1.93]}, "ωB97M-V_chemical_potential_less_that_with_no_outer_waters_kJ_per_mol": -47.6}]}, {"species": "C₆H₆O₂", "spin": "singlet", "the_ligands'_movable_protons_are_on": {"phenolic O": 2}, "most_positive_proton": {"on": "O", "ωB97M-V_charge_e": 0.426, "B3LYP-D4_bond_length_Å": 0.97}, "ωB97M-V_most_negative_donor's_charge_e": -0.57, "ωB97M-V_levels_eV": {"highest filled": -8.312, "lowest empty": 1.026}, "ωB97M-V_dipole_D": 3.54, "ωB97M-V_SMD_solvation_energy_kJ_per_mol": -33.1, "CCSD_T1_diagnostic": 0.0114, "B3LYP-D4_zero_point_energy_kJ_per_mol": 284.4, "symmetry_number": 1, "searched": {"relaxations by the learned potential": 132, "constitutions ranked by DFT": 1, "forms that DFT began to relax": 2}, "its_clusters_with_outer_waters": [{"hydrogen_bonds_given_to_the_outer_waters": 2, "hydrogen_bonds_taken_from_them": 3, "ωB97M-V_charge_on_them_e": 0.05, "ωB97M-V_chemical_potential_less_that_with_no_outer_waters_kJ_per_mol": 5.6}, {"hydrogen_bonds_given_to_the_outer_waters": 2, "hydrogen_bonds_taken_from_them": 3, "ωB97M-V_charge_on_them_e": 0.03, "ωB97M-V_chemical_potential_less_that_with_no_outer_waters_kJ_per_mol": 10.7}, {"hydrogen_bonds_given_to_the_outer_waters": 2, "hydrogen_bonds_taken_from_them": 3, "ωB97M-V_charge_on_them_e": 0.04, "ωB97M-V_chemical_potential_less_that_with_no_outer_waters_kJ_per_mol": 4.7}]}, {"species": "[Ge(C₆H₄O₂)(OH)₄]²⁻", "spin": "singlet", "coordination_number": 6, "shape": "octahedral", "opposite_each_other": ["OH and OH", "OH and phenolic O of C₆H₄O₂", "OH and phenolic O of C₆H₄O₂"], "bonds_to_the_centre": [{"donor": "phenolic O of C₆H₄O₂", "B3LYP-D4_lengths_Å": [1.967, 1.967], "ωB97M-V_bond_orders": [0.47, 0.47]}, {"donor": "OH", "B3LYP-D4_lengths_Å": [1.892, 1.892, 1.907, 1.907], "ωB97M-V_bond_orders": [0.58, 0.58, 0.56, 0.56]}], "ωB97M-V_charges_e": {"Ge": 1.64, "C₆H₄O₂": -1.3, "OH, on average": -0.58}, "most_positive_proton": {"on": "O", "ωB97M-V_charge_e": 0.378, "B3LYP-D4_bond_length_Å": 0.968}, "ωB97M-V_levels_eV": {"highest filled": -7.272, "lowest empty": 0.904}, "ωB97M-V_dipole_D": 4.78, "ωB97M-V_SMD_solvation_energy_kJ_per_mol": -835.0, "CCSD_T1_diagnostic": 0.0148, "B3LYP-D4_zero_point_energy_kJ_per_mol": 366.8, "symmetry_number": 2, "searched": {"relaxations by the learned potential": 176, "constitutions ranked by DFT": 13, "forms that DFT began to relax": 9}, "B3LYP-D4_harmonic_wavenumbers_cm⁻¹": "43 114 153 165 189 196 229 238 244 245 266 269 273 287 299 310 354 439 469 494 516 542 549 558 584 628 630 751 757 814 836 842 862 863 872 882 934 977 1039 1106 1143 1237 1285 1293 1375 1478 1519 1621 1629 3162 3169 3177 3187 3808 3808 3811 3811", "B3LYP-D4_atoms_Å": "Ge 0.000 0.000 0.000; O 0.396 -1.897 0.338; C -0.690 -2.576 0.732; C -0.692 -3.941 1.036; C -1.881 -4.572 1.443; C -3.066 -3.839 1.546; C -3.075 -2.466 1.243; C -1.899 -1.828 0.838; O -1.819 -0.525 0.531; H 0.241 -4.505 0.952; H -1.872 -5.640 1.678; H -3.991 -4.329 1.862; H -3.997 -1.882 1.320; O 0.299 0.452 1.828; O -0.321 -0.488 -1.816; O -0.624 1.739 -0.409; O 1.836 0.316 -0.331; H 1.229 0.701 1.926; H -0.694 0.281 -2.270; H -0.576 2.266 0.401; H 1.986 0.196 -1.279", "its_clusters_with_outer_waters": [{"hydrogen_bonds_given_to_the_outer_waters": 2, "hydrogen_bonds_taken_from_them": 8, "ωB97M-V_charge_on_them_e": -0.61, "B3LYP-D4_bonds_to_the_centre_Å": {"phenolic O of C₆H₄O₂": [1.943, 1.972], "OH": [1.882, 1.883, 1.906, 1.914]}, "ωB97M-V_chemical_potential_less_that_with_no_outer_waters_kJ_per_mol": -37.5}], "the_first_cluster's_B3LYP-D4_atoms_Å": "Ge 0.000 0.000 0.000; O 0.485 -1.701 0.804; C -0.594 -2.431 1.148; C -0.520 -3.671 1.784; C -1.701 -4.359 2.112; C -2.946 -3.805 1.806; C -3.028 -2.558 1.164; C -1.859 -1.868 0.830; O -1.842 -0.666 0.228; H 0.460 -4.092 2.023; H -1.638 -5.330 2.611; H -3.864 -4.340 2.063; H -3.996 -2.115 0.918; O -0.040 0.690 1.776; O 0.081 -0.886 -1.694; O -0.695 1.567 -0.776; O 1.790 0.566 -0.148; H -0.207 1.653 1.811; H -0.097 -0.237 -2.390; H -1.660 1.571 -0.698; H 2.150 0.435 -1.048; O -0.352 3.518 2.375; H 0.536 3.463 2.789; H -0.171 3.820 1.456; O 0.327 4.020 -0.293; H 1.259 3.798 -0.066; H -0.066 3.134 -0.517; O 2.795 3.005 0.537; H 2.700 3.079 1.510; H 2.430 2.109 0.319; O 2.263 3.059 3.315; H 2.779 3.450 4.036; H 2.260 2.075 3.471; O -3.484 1.015 1.651; H -2.944 0.464 1.036; H -3.085 0.790 2.513; O 2.050 0.368 3.420; H 2.773 0.064 2.832; H 1.262 0.424 2.808; O 2.234 -2.330 -2.249; H 1.389 -1.824 -2.053; H 2.558 -2.598 -1.356; O 3.784 -0.405 1.340; H 4.563 0.139 1.151; H 3.052 -0.030 0.769; O 2.873 -2.890 0.400; H 3.449 -2.156 0.699; H 1.970 -2.532 0.597; O 3.275 0.184 -2.594; H 3.045 -0.776 -2.542; H 4.189 0.241 -2.277; O -1.722 -0.164 3.687; H -1.992 -1.062 3.444; H -1.083 0.102 2.969; O 1.730 -4.511 -3.819; H 2.476 -4.564 -4.435; H 1.927 -3.722 -3.254"}], "run_times": ["a search by a learned potential (OrbMol-v2, with a cheap continuum), with single points by B3LYP-D4 in C-PCM water in PySCF, 3 runs (3 to 14 atoms): 18 to 140 s each on 8 vCPUs (AMD EPYC).", "relaxation of the likeliest forms by B3LYP-D4 in C-PCM water, in PySCF, 2 runs (13 to 24 atoms): 127 to 496 s each on 8 vCPUs (AMD EPYC, Intel Xeon).", "a search by a learned potential (OrbMol-v2, with a cheap continuum), with single points and forces by B3LYP-D4 in C-PCM water in PySCF, 2 runs (13 to 24 atoms): 103 to 604 s each on 8 vCPUs (AMD EPYC, Intel Xeon).", "relaxation of the likeliest forms by B3LYP-D4 in C-PCM water, in PySCF, 2 runs (3 to 14 atoms): 17 to 51 s each on 4 vCPUs (AMD EPYC).", "vibrations by B3LYP-D4 in C-PCM water, in PySCF, 2 runs (3 to 14 atoms): 5 to 352 s each on 4 vCPUs (AMD EPYC).", "def2-TZVPD single points in PySCF, in four functionals in SMD water, and in ωB97M-V also in C-PCM and a vacuum, 10 runs (3 to 21 atoms): 11 to 904 s each on 4 vCPUs (AMD EPYC, Intel Xeon).", "vibrations by B3LYP-D4 in C-PCM water, in PySCF, 2 runs (13 to 21 atoms): 119 to 460 s each on 16 vCPUs (AMD EPYC, Intel Xeon).", "a search of outer waters by a learned potential (OrbMol-v2, with a cheap continuum), 7 runs (49 to 57 atoms): 830 to 1,308 s each on 32 vCPUs (AMD EPYC).", "relaxation with outer waters by B3LYP-D4 in C-PCM water, in PySCF, 7 runs (49 to 57 atoms): 470 to 1,121 s each on 16 vCPUs (AMD EPYC, Intel Xeon).", "vibrations with outer waters by B3LYP-D4 in C-PCM water, in PySCF, 15 runs (49 to 57 atoms): 1,084 to 2,953 s each on 32 vCPUs (AMD EPYC, Intel Xeon).", "def2-TZVPD single points in PySCF, in three functionals in SMD water, 6 runs (49 to 50 atoms): 753 to 996 s each on 16 vCPUs (AMD EPYC, Intel Xeon).", "def2-TZVPD single points in PySCF, in three functionals in SMD water (57 atoms): 980 s on 32 vCPUs (Intel Xeon)."]}